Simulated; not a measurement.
{"formula": "Li3SrMnN3", "space_group": "R-3", "property": "lattice thermal conductivity", "of": {"temperature_K": 600}, "method": {"name": "the phonons' Boltzmann equation with three-phonon, four-phonon and isotope scattering but none by spins, and wave-like tunnelling between branches, on forces from r²SCAN", "program": "The DFT code, phono3py 4.13 and FourPhonon 1.3, with our own scripts for the force constants", "known_error": "In our test of r²SCAN near 300 K on 7 crystals with such strongly damped phonons, it was typically a factor of 1.4 from the measured value, and mostly too low. None of those was a metal or a magnet, or held hydrogen."}, "notes": ["The conductivity is a mean over directions, for the perfect lattice as it is at 0 K, whether or not that survives to this temperature.", "The force constants were fitted to the forces in 86 randomly displaced supercells, with Born charges found by perturbation theory with PBEsol+U, on the crystal as relaxed in that, with a U of 3.9 eV on Mn.", "The forces are those of the antiferromagnetic state that was calculated, at 0 K. Heat that the spins carry is left out, and so is their scattering of phonons. That scattering would lower the lattice's part, above all where the spins are disordered. In our test at 300 K, MnF₂, MnO and MnTe, and NiO and Fe₂O₃ with a U, came out at 0.7 to 1.4 times their measured conductivities, but Cr₂O₃ at 3.4 times.", "The strongest bonds set the cubic forces' share, which says little of a loosely held atom.", "The carriers' medians are weighted by the heat that each mode carries, and that of the free path needn't be the product of the other two. These medians follow whichever modes still carry the heat, so more scattering can raise them.", "Branches are counted from the lowest at each wavevector.", "The phonons' mesh has 441 wavevectors, and a listed mode's share of the heat is that of all its equivalent wavevectors together. The modes nearest Γ also stand for the longer waves that the mesh misses, so their shares, and those of the lowest frequencies, depend on the mesh.", "Tunnelling between branches is in the conductivity, and is left out of the shares of the heat and of the medians.", "The heat capacity and the diffusivity too are the vibrations' alone.", "Wavevectors q are in the reciprocal axes of the conventional cell.", "The remaining notes are on the crystal's structure and ground state.", "r²SCAN can choose the wrong magnetic order, or give one to a crystal that really has none."], "caution": "Some of these results are doubtful; see the notes after them.", "structure": {"cell": {"a": 5.822, "c": 18.981}, "sites": [["Li", "18f", 0.0256, 0.3933, 0.3691], ["Sr", "6c", 0, 0, 0.1625], ["Mn", "6c", 0, 0, 0.4335], ["N", "18f", 0.0052, 0.2945, 0.5903]], "relaxed_in": "r²SCAN", "starting_structure": "a measured one from the Crystallography Open Database"}, "values": {"conductivity_W_per_m_K": 2.3, "conductivity_by_axis_W_per_m_K": {"a": 2.5, "b": 2.5, "c": 1.9}, "isotopically_pure_conductivity_W_per_m_K": 2.3, "conductivity_in_100_nm_grains_W_per_m_K": 1.9, "conductivity_by_axis_within_one_100_nm_grain_W_per_m_K": {"a": 2.1, "b": 2.1, "c": 1.6}, "frequency_below_which_heat_is_carried_in_100_nm_grains_cm-1": {"50%": 74, "90%": 223}, "percent_of_heat_by_the_lowest_three_branches_in_100_nm_grains": 76, "lattice_thermal_diffusivity_mm2_per_s": 0.71, "isochoric_heat_capacity_MJ_per_m3_K": 3.28, "heat_carriers": {"median_free_path_nm": 20, "median_speed_km_per_s": 3.8, "median_lifetime_ps": 4.6, "percent_of_heat_capacity_that_carries_half_the_heat": 0.37}, "frequency_below_which_heat_is_carried_cm-1": {"50%": 68, "90%": 198}, "percent_of_heat_by_frequency_cm-1": {"0 to 50": 32, "50 to 100": 46, "100 to 150": 7, "150 to 200": 5, "200 to 250": 3, "250 to 300": 2, "300 to 350": 1, "over 350": 5}, "percent_of_heat_by_branch": {"1": 21, "2": 35, "3": 25, "4": 2, "5": 1, "6": 1, "7 to 48": 15}, "modes_that_carry_the_most_heat": [{"branch": 2, "at": "q = (1/7, 0, 0)", "equivalent_wavevectors": 6, "frequency_cm-1": 40, "speed_km_per_s": 4.0, "lifetime_ps": 19, "percent_of_heat": 10.1}, {"branch": 3, "at": "q = (1/7, 0, 0)", "equivalent_wavevectors": 6, "frequency_cm-1": 64, "speed_km_per_s": 6.2, "lifetime_ps": 6.2, "percent_of_heat": 8.0}, {"branch": 3, "at": "q = (1/7, 0, 1/3)", "equivalent_wavevectors": 6, "frequency_cm-1": 74, "speed_km_per_s": 6.0, "lifetime_ps": 4.5, "percent_of_heat": 4.2}, {"branch": 3, "at": "q = (0, 1/7, 1/3)", "equivalent_wavevectors": 6, "frequency_cm-1": 72, "speed_km_per_s": 5.7, "lifetime_ps": 4.5, "percent_of_heat": 3.9}, {"branch": 3, "at": "q = (0, 0, 1/3)", "equivalent_wavevectors": 2, "frequency_cm-1": 38, "speed_km_per_s": 6.4, "lifetime_ps": 13, "percent_of_heat": 3.4}, {"branch": 2, "at": "q = (1/7, 0, 1/3)", "equivalent_wavevectors": 6, "frequency_cm-1": 45, "speed_km_per_s": 3.8, "lifetime_ps": 8.7, "percent_of_heat": 3.3}, {"branch": 1, "at": "q = (1/7, 0, 0)", "equivalent_wavevectors": 6, "frequency_cm-1": 39, "speed_km_per_s": 4.0, "lifetime_ps": 5.9, "percent_of_heat": 3.1}, {"branch": 1, "at": "q = (0, 1/7, 1/3)", "equivalent_wavevectors": 6, "frequency_cm-1": 46, "speed_km_per_s": 3.9, "lifetime_ps": 7.5, "percent_of_heat": 3.1}], "heat_capacity_weighted_anharmonic_linewidth_percent_of_frequency": 5.0, "cubic_forces_at_classical_thermal_displacements_percent_of_harmonic": 25, "four_phonon_percent_of_heat_carrying_phonons_scattering": 9, "tunnelling_percent_of_conductivity": 19}, "ground_state": {"method": "r²SCAN", "program": "dft", "energy_above_hull_meV_per_atom": 0, "magnetic_order": "antiferromagnetic"}, "notes_on_the_results": {"notes": ["The conductivity would be 8% higher without four-phonon scattering, and unchanged in the relaxation-time approximation.", "Our own correction for the longest sound waves, which phono3py's mesh samples poorly, gives 16% of the conductivity.", "The grains' walls are taken to scatter every phonon. The conductivity in grains includes 0.45 W/(m K) of tunnelling, which was calculated again with the walls' scattering added to the modes' widths. The values by axis within one grain include tunnelling.", "Tunnelling isn't calculated again for the mean values without four-phonon scattering and with one isotope of each element, but is held at 0.45 W/(m K).", "By the fitted force constants, the lowest optical mode at Γ is 113 cm⁻¹, moving the atoms mostly along c, with 97% of its kinetic energy on Sr; and the lowest mode of the waves that double the cell, at q = (0, 0, 3/2), is 83 cm⁻¹, moving the atoms mostly perpendicular to c, with 82% of its kinetic energy on Sr. A mode can be low because its atoms are heavy, so these shares needn't show which atom is held most loosely.", "At 600 K its phonons are strongly damped. Heat then also shifts their frequencies, which is left out, and can change the value by a third or more.", "A separate calculation of its harmonic spectrum, by frozen waves, found no imaginary mode at its own wavevectors.", "The remaining notes are on the crystal's structure and ground state.", "Without a U, the gap in r²SCAN of a compound with moments on an open d shell can be several times too narrow."]}, "run_times": {"this_property": ["Drawing of randomly displaced supercells: 2 s on 4 vCPUs (AMD EPYC).", "r²SCAN single point, 90 runs (spin-polarised): from 14 s (48 atoms, 12 k-points) to 46 s (80 atoms, 16 k-points) on 16 vCPUs (AMD EPYC), summing to 34 min.", "PBEsol+U single point (16 atoms, 4×4×4 k-mesh, spin-polarised): 15 s on 4 vCPUs (AMD EPYC).", "PBEsol+U single point (16 atoms, 245 k-points, spin-polarised): 13 s on 16 vCPUs (AMD EPYC).", "PBEsol+U relaxation (16 atoms, 4×4×4 k-mesh, spin-polarised, 7 steps): 13 s on 16 vCPUs (AMD EPYC).", "PBEsol+U single point with band energies, 3 runs (16 atoms, 245 k-points, spin-polarised): from 12 s (bands at 15 k-points) to 19 s (bands at 54 k-points) on 16 vCPUs (AMD EPYC), summing to 46 s.", "PBEsol+U DFPT permittivity and Born charges with their ground state (16 atoms, 162 k-points, further k-points of its own for the field's response, spin-polarised): 37 s on 16 vCPUs (AMD EPYC).", "phono3py and FourPhonon, phonon Boltzmann transport with three-phonon scattering and randomly sampled four-phonon processes, after a fit of force constants to given forces (16 atoms, 441 three-phonon q-points): 3.5 min on 16 vCPUs (AMD EPYC).", "Together these used 10 vCPU-hours."]}}